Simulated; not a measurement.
{"formula": "BaLaCuTeSe2", "space_group": "Cmcm", "property": "Seebeck coefficient against doping and temperature", "of": {"carriers": "holes"}, "method": {"name": "Boltzmann equation at a constant relaxation time, on HSE06's bands with spin–orbit coupling, as our own script fitted them to its levels and r²SCAN's", "program": "The DFT code and BoltzTraP2 26.3.1", "known_error": "In our only tests with gaps over 1 eV in r²SCAN, on three oxides and TiCoSb, whose gaps reach 2.2 eV, it fell short of all 14 measured coefficients, typically by a third. Our checks add no k-points between the lines that a note describes, so a value can occasionally be off by several times what they show, above all where many bands cross near an edge, as in a supercell."}, "notes": ["Each mass is that of one parabolic band with as many holes and the same conductivity or Seebeck coefficient.", "The values without an axis are for grains of all orientations side by side.", "While one sign of carrier conducts, the coefficient depends on how the relaxation time changes with energy, and not on its length. The second set of values has scattering in proportion to the density of states, which in doped crystals missed measurements by more, nearly always falling short, and sometimes had the wrong sign.", "Doping only moves the Fermi level in the static crystal's bands, which is crude at 10²¹ per cm³. Phonon drag and polarons are left out, and whether the crystal can be so doped or so heated isn't calculated.", "The remaining notes are on the crystal's structure and ground state.", "r²SCAN+rVV10 puts Cu's and Ag's filled d levels too high, so such a compound's gap is typically 0.6 to 1.1 eV too narrow, and can close."], "values": {"net_doping_per_cm3": [1e+18, 1e+19, 1e+20, 1e+21], "seebeck_coefficient_microvolt_per_K": {"300 K": [436, 245, 104, 30], "600 K": [557, 362, 187, 62], "900 K": [629, 432, 244, 94]}, "seebeck_coefficient_with_scattering_by_density_of_states_microvolt_per_K": {"300 K": [371, 179, 35, -2], "600 K": [470, 274, 100, 8], "900 K": [537, 340, 154, 25]}, "seebeck_coefficient_by_axis_microvolt_per_K": {"a": {"300 K": [433, 241, 97, 33], "600 K": [549, 353, 178, 69], "900 K": [624, 427, 240, 104]}, "b": {"300 K": [425, 234, 91, 38], "600 K": [548, 353, 184, 71], "900 K": [629, 433, 248, 103]}, "c": {"300 K": [450, 260, 122, 25], "600 K": [579, 383, 205, 50], "900 K": [640, 442, 251, 76]}}, "conductivity_over_relaxation_time_1e18_per_ohm_m_s": {"300 K": [0.051, 0.49, 3.8, 23], "600 K": [0.038, 0.37, 3.3, 21], "900 K": [0.03, 0.29, 2.7, 19]}, "conductivity_over_relaxation_time_by_axis_1e18_per_ohm_m_s": {"a": {"300 K": [0.1, 0.97, 7.3, 37], "600 K": [0.071, 0.7, 6.0, 35], "900 K": [0.054, 0.53, 4.9, 33]}, "b": {"300 K": [0.013, 0.13, 0.89, 5.7], "600 K": [0.009, 0.088, 0.75, 5.1], "900 K": [0.007, 0.069, 0.64, 4.6]}, "c": {"300 K": [0.038, 0.37, 3.3, 26], "600 K": [0.033, 0.32, 3.1, 22], "900 K": [0.028, 0.28, 2.7, 19]}}, "undoped_seebeck_coefficient_microvolt_per_K": {"900 K": -225}, "undoped_seebeck_coefficient_with_scattering_by_density_of_states_microvolt_per_K": {"900 K": -478}, "undoped_seebeck_coefficient_by_axis_microvolt_per_K": {"a": {"900 K": -188}, "b": {"900 K": -633}, "c": {"900 K": -67}}, "undoped_conductivity_over_relaxation_time_1e18_per_ohm_m_s": {"900 K": 0.0003}, "undoped_conductivity_over_relaxation_time_by_axis_1e18_per_ohm_m_s": {"a": {"900 K": 0.00051}, "b": {"900 K": 0.00014}, "c": {"900 K": 0.00023}}, "undoped_carriers_of_each_sign_per_cm3": {"900 K": 3800000000000000.0}, "fermi_level_below_the_valence_band_top_eV": {"300 K": [-0.07, 0.0, 0.09, 0.3], "600 K": [-0.2, -0.08, 0.06, 0.29], "900 K": [-0.37, -0.19, 0.0, 0.26]}, "conductivity_mass_in_electron_masses": {"300 K": [0.56, 0.58, 0.74, 1.2], "600 K": [0.75, 0.76, 0.86, 1.4], "900 K": [0.95, 0.96, 1.0, 1.5]}, "seebeck_mass_in_electron_masses": {"300 K": [0.64, 0.65, 0.81, 1.0], "600 K": [0.82, 0.83, 0.92, 1.1], "900 K": [0.95, 0.96, 1.0, 1.1]}, "highest_power_factor_over_relaxation_time_1e10_W_per_m_K2_s": {"300 K": 4.4, "600 K": 13, "900 K": 20}, "doping_at_that_power_factor_per_cm3": {"300 K": 3e+20, "600 K": 3e+20, "900 K": 4e+20}, "seebeck_coefficient_at_that_power_factor_microvolt_per_K": {"300 K": 71, "600 K": 130, "900 K": 153}, "with_a_coefficient_of_at_least_100_microvolt_per_K": {"highest_power_factor_over_relaxation_time_1e10_W_per_m_K2_s": {"300 K": 4.1}, "doping_at_that_power_factor_per_cm3": {"300 K": 1e+20}, "seebeck_coefficient_at_that_power_factor_microvolt_per_K": {"300 K": 101}}, "gap_of_these_bands_eV": 1.56}, "structure": {"cell": {"a": 4.337, "b": 14.332, "c": 11.715}, "sites": [["Ba", "4c", 0, 0.2323, 0.25], ["La", "4a", 0, 0, 0], ["Cu", "4c", 0, 0.5278, 0.25], ["Te", "4c", 0, 0.9188, 0.25], ["Se", "8f", 0, 0.3701, 0.5797]], "relaxed_in": "r²SCAN+rVV10", "starting_structure": "a calculated one from the Open Quantum Materials Database"}, "ground_state": {"method": "r²SCAN+rVV10", "program": "dft", "energy_above_hull_meV_per_atom": 27, "magnetic_order": "none"}, "notes_on_the_results": {"notes": ["The bands are r²SCAN's, corrected by a fit to HSE06's own levels at 36 k-points. Near the edges the fit misses a point that is left out of it by about 3 meV, on average.", "The bands have a gap of 1.56 eV, against a gap of 1.19 eV in r²SCAN with spin–orbit coupling. HSE06 places f bands only roughly, so these results would be unreliable if the narrow f bands of La lay near a band edge, which this calculation doesn't tell.", "Within 0.3 eV of their top, the valence bands have maxima at Γ (one valley) and at Γ (one valley, 0.18 eV lower).", "The sums count the calculated bands' states within 1.2 eV of the band edges, with BoltzTraP2's limit on the Fermi function's argument (fd._FD_XMAX) set to 60. For the second set, our script finds the mean squared velocity at each energy in bins of 0.005 meV, on up to eight randomly shifted k-meshes.", "BoltzTraP2 interpolated the bands from 502 k-points that symmetry leaves distinct, and misses further points near the edges by about 1 meV. The crystal's lattice planes lie up to 11.7 Å apart, so each k-point near a band edge was put on a line of 16 across the zone, at right angles to those planes. As a check, the sums were repeated with lines of half as many, and with a Fourier series that is smoother from one line to the next, each time with other random shifts. That changes the given tables of Seebeck coefficients and conductivities by 3% or less, with a coefficient's size taken as at least 86 μV/K and at most 500.", "The undoped values hang on the gap, and the coefficient above all on the assumption that electrons and holes have the same relaxation time. At 900 K they hold only for a perfect crystal, since a real one's defects can outnumber so few carriers. At 300 and 600 K so few carriers cross the gap that they aren't given.", "The highest power factor is sought among the dopings of 10¹⁷ to 10²¹ per cm³ that give the coefficient the carriers' own sign, and leave the Fermi level within 0.5 eV of the gap. At 300 K its coefficient is under 100 μV/K in size, so the carriers' own conduction of heat would leave a poor thermoelectric."]}, "run_times": {"this_property": ["r²SCAN single point, 2 runs (12 atoms): 10 s (24 k-points) and 23 s (108 k-points) on 4 vCPUs (AMD EPYC).", "r²SCAN single point with band energies (12 atoms, 24 k-points, bands at 57 k-points): 13 s on 16 vCPUs (AMD EPYC).", "r²SCAN single point with band energies (12 atoms, 24 k-points, bands at 8 k-points): 13 s on 4 vCPUs (AMD EPYC).", "r²SCAN+SOC single point with band energies, 4 runs (12 atoms, 24 k-points): from 12 s (bands at 6 k-points) to 1.9 min (bands at 72 k-points) on 16 vCPUs, summing to 3.0 min.", "Gaussian-process model of a hybrid's correction to the bands, 3 runs: 2 s each on 4 vCPUs (AMD EPYC), summing to 6 s.", "HSE06+SOC single point with band energies, 3 runs (12 atoms, 12 k-points, light settings): from 66 s (bands at 12 k-points) to 2.0 min (bands at 9 k-points) on 32 vCPUs, summing to 5.1 min.", "r²SCAN+SOC single point with band energies, 5 runs (12 atoms, 24 k-points): from 52 s (bands at 75 k-points) to 5.8 min (bands at 74 k-points) on 16 vCPUs (Intel Xeon), summing to 10 min.", "BoltzTraP2, band interpolation and Boltzmann transport, 3 runs (12 atoms, 8 bands): from 13 s (266 irreducible k-points) to 15 s (502 irreducible k-points) on 4 vCPUs (AMD EPYC), summing to 43 s.", "BoltzTraP2, band interpolation and search for valleys (12 atoms, 8 bands, 135 irreducible k-points): 4 s on 4 vCPUs (AMD EPYC).", "Together these used 6.4 vCPU-hours."]}}